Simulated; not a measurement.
{"formula": "ScInTe3", "space_group": "Cmc2_1", "property": "point defect", "of": {"defect": "In on Te's site", "site": ["Te", "4a", 0, 0.0582, 0.7542]}, "method": {"name": "HSE06 supercell at one k-point, with the atoms held where r²SCAN+rVV10 left them after a search in PBEsol, and corrected for its size", "program": "VASP 6.6.1, with our DFT code for the band gap and the permittivities, and pydefect 0.10.1 for the correction", "known_error": "This sort of defect wasn't checked systematically, but donors' levels deeper than 0.1 eV were 0.3 eV from measured ones on average, and anion vacancies' 0.5 eV."}, "notes": ["Charges from +3 to −3 were calculated, in a supercell of 50 atoms whose images lie 11.1 Å apart. There, at one mean-value k-point, away from Γ, VASP relaxed 23 defect structures with PBEsol, and then, with r²SCAN+rVV10, the best at each charge that the defect held. A relaxation stops, often at its first step in the second functional, once it is predicted to gain under 4 meV more in the first or 8 meV in the second, and that gain is counted. One that runs out of steps may have up to 50 meV left. The size correction (after Kumagai and Oba) uses a static permittivity of 9.3 to 18.2 by axis. Of two sites it is on the one that is lowest at a charge of −3, by 0.51 eV in PBEsol. Its other charges were started only there, and on another site its levels may differ.", "The remaining notes are on the crystal's structure and ground state.", "Without spin–orbit coupling, a narrow gap in r²SCAN+rVV10 of a compound of Sb, Te, Hg or Tl can be too wide as well as too narrow.", "With spin–orbit coupling a gap in r²SCAN+rVV10 is usually too narrow, so it needn't be nearer the real one than the gap without."], "caution": "Some of these results are doubtful; see the notes after them.", "structure": {"cell": {"a": 4.281, "b": 21.829, "c": 7.065}, "sites": [["Sc", "4a", 0, 0.1675, 0], ["In", "4a", 0, 0.3809, 0.0804], ["Te", "4a", 0, 0.0582, 0.7542], ["Te", "4a", 0, 0.2683, 0.2816], ["Te", "4a", 0, 0.3964, 0.695]], "relaxed_in": "r²SCAN+rVV10", "starting_structure": "a calculated one from the Alexandria database"}, "values": {"host_band_gap_eV": 1.16, "stable_charges": [3, 1, -1], "further_charges_may_be_stable": true, "transition_levels": [{"charges": "+3/+1", "above_valence_band_eV": 0.14, "below_conduction_band_eV": 1.02}, {"charges": "+1/-1", "above_valence_band_eV": 0.82, "below_conduction_band_eV": 0.34}]}, "ground_state": {"method": "r²SCAN+rVV10", "program": "our DFT code", "energy_above_hull_meV_per_atom": 18, "magnetic_order": "none"}, "notes_on_the_results": {"notes": ["VASP then ran HSE06 on five of the defect's structures and on the perfect cell, with the atoms held. Those are the states that were stable in r²SCAN or might become so, and the hybrid hasn't tested any other charge. The valence-band top is the perfect cell's highest level, moved by r²SCAN's step from its k-point to the true top, and the gap of 1.2 eV is HSE06's by our DFT code. These values leave out spin–orbit coupling, which narrows the ground state's gap by 0.27 eV.", "As the Fermi level rises through the gap, the defect's charge goes from +3 to +1, then −1. (+3/+1) lies 0.14 eV above the valence-band top and 1.02 eV below the conduction-band bottom. It takes more than one electron at once (negative U), and there the charge +2 lies 0.37 eV higher. (+1/−1) lies 0.82 eV above the valence-band top and 0.34 eV below the conduction-band bottom. It takes more than one electron at once, but there the charge 0 lies 0.04 eV higher, so near that a negative U isn't shown.", "Counting from the valence-band top, the study from r²SCAN+rVV10's energies, in the same gap, has (+3/+1) at 0.01 eV; (+1/−1) at 0.70 eV.", "At a charge of −1, it has 2 In at 3.23 to 3.27 Å, 5 Te at 3.31 to 3.73 Å and 1 Sc at 3.48 Å, where Te had 2 In at 2.80 Å, 1 Sc at 2.95 Å and 1 Te at 3.91 Å, and lies 1.2 Å off the site. At a charge of +1, it has 5 Te at 3.18 to 3.81 Å and 2 In at 3.62 Å, where Te had 2 In at 2.80 Å, 1 Sc at 2.95 Å and 2 Te at 3.91 Å (of which 1 Sc is now 4.03 Å away), and lies 1.4 Å off the site. At a charge of +3, it has 5 Te at 3.23 to 3.90 Å and 1 Sc at 3.85 Å, where Te had 2 In at 2.80 Å, 1 Sc at 2.95 Å and 2 Te at 3.91 Å (of which 2 In are now 4.53 to 4.74 Å away), and lies 1.2 Å off the site, and 2 In atoms have moved 1.0 Å away from the defect's site.", "It didn't settle on every site, so a lower one may have been missed. That near the valence-band top, and at so high a charge, (+3/+1) may not lie in the gap at all, given the error of the correction for the cell's size.", "No charge more positive than +3 was calculated, though it may reach one, so a level may be missing. Only the nearest neighbours are listed, so longer bonds may be left out."]}, "run_times": {"this_property": ["Our DFT code, r²SCAN single point, 2 runs (10 atoms): 9 s (36 k-points) and 17 s (120 k-points) on 4 vCPUs (AMD EPYC 9R45).", "Our DFT code, r²SCAN single point with band energies (10 atoms, 60 k-points, bands at 103 k-points): 14 s on 16 vCPUs (AMD EPYC).", "Our DFT code, r²SCAN single point with band energies, 2 runs (10 atoms): 17 s (60 k-points, bands at 16 k-points) and 19 s (80 k-points, bands at 4 k-points) on 4 vCPUs.", "Our DFT code, HSE06 single point (10 atoms, 80 k-points): 1.8 min on 32 vCPUs (AMD EPYC).", "Our DFT code, r²SCAN DFPT Γ-point phonons, permittivity and Born charges with their ground state (10 atoms, 60 k-points, 240-point k-mesh for the density and further k-points of its own for the field's response): 16 min on 4 vCPUs (Intel Xeon Platinum 8488C).", "pydefect, finite-size charge corrections, 28 runs: 2 to 4 s each on 4 vCPUs, summing to 74 s.", "Its runs, timed or not, include those on the perfect crystal, and the semilocal search for the defect's structures."]}}